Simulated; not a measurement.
{"formula": "GaAl2P3", "space_group": "Cc", "property": "phonon spectrum", "method": {"name": "harmonic phonons by finite displacements in r²SCAN", "program": "The DFT code for the forces and phonopy 4.13 for the dynamical matrices, with our own scripts for the force constants, their interpolation and the sums", "known_error": "In our tests of r²SCAN on insulators without moments, the highest optical frequency at Γ, without any longitudinal shift, was typically 1.3% from the measured one (91 crystals) and the entropy at 298 K 1.2% (62), with nine in ten within about 6 and 4%, but one soft polar mode was 30% too low. Those tests had phonopy's usual interpolation, and not this one, which hasn't been tested against measurement. It's least sure for the softest sound waves, which it can make too stiff or too soft, and so for the displacements, above all in layers, chains or molecules."}, "notes": ["The force constants are from frozen waves at 6 distinct wavevectors, on a superlattice that is at least 13 Å across.", "The LO–TO splitting is from Born charges and ε∞ found by perturbation theory with r²SCAN.", "The optical frequencies at Γ are without the shift of the longitudinal modes.", "The sums over the modes are given whether or not the crystal survives to each temperature, and leave out anharmonicity and thermal expansion.", "An instability between the calculated wavevectors could be missed, as could a weak one to a uniform strain.", "The Debye temperature is that of a Debye spectrum with the same mean frequency, and can lie far from the usual one, which rests on the sound waves.", "Wavevectors q are in the reciprocal axes of the conventional cell. After ≡ comes the shortest equivalent one.", "The remaining notes are on the crystal's structure and ground state.", "The gap in r²SCAN is typically 20 to 30% too narrow, by our tests."], "structure": {"cell": {"a": 6.702, "b": 11.606, "c": 6.701, "beta": 109.48}, "sites": [["Ga", "4a", 0, 0.083, 0], ["Al", "4a", 0.0002, 0.2499, 0.5001], ["Al", "4a", 0.4996, 0.0834, 0.5], ["P", "4a", 0.3749, 0.4168, 0.1252], ["P", "4a", 0.3752, 0.2503, 0.6251], ["P", "4a", 0.3749, 0.0834, 0.125]], "relaxed_in": "r²SCAN", "starting_structure": "a calculated one from the Alexandria database"}, "values": {"has_imaginary_modes": false, "highest_frequency_cm-1": 484, "optical_frequencies_at_gamma_cm-1": [96, 98, 125, 134, 143, 156, 173, 180, 195, 196, 277, 278, 295, 295, 316, 334, 338, 342, 343, 357, 364, 398, 404, 408, 411, 418, 422, 427, 437, 437, 438, 443, 444], "highest_longitudinal_frequency_at_gamma_cm-1": 484, "frequencies_at_zone_boundary_cm-1": {"q = (0, 0, 1/2)": [80, 80, 80, 80, 123, 123, 153, 153, 177, 177, 188, 188, 208, 208, 282, 282, 302, 302, 336, 336, 341, 341, 358, 358, 402, 402, 414, 414, 422, 422, 437, 437, 439, 439, 459, 459], "q = (1, 0, 0) ≡ (0, 1, 0)": [82, 93, 97, 98, 121, 123, 127, 133, 152, 162, 179, 185, 196, 203, 275, 285, 311, 333, 338, 340, 354, 357, 363, 364, 400, 401, 414, 417, 422, 429, 429, 431, 436, 436, 457, 458], "q = (1/2, 1/2, 0)": [88, 104, 110, 119, 119, 123, 140, 153, 164, 173, 181, 191, 199, 216, 262, 278, 289, 290, 341, 348, 350, 350, 359, 363, 398, 410, 412, 419, 422, 427, 430, 435, 436, 438, 454, 460], "q = (1/2, 1/2, 1/2)": [95, 97, 99, 109, 120, 122, 128, 146, 148, 153, 161, 174, 215, 230, 249, 264, 311, 323, 343, 350, 357, 358, 363, 367, 410, 414, 418, 419, 420, 422, 427, 429, 438, 439, 449, 456], "q = (1, 0, 1/2) ≡ (0, 1, 1/2)": [106, 106, 118, 118, 130, 130, 141, 141, 161, 161, 177, 177, 230, 230, 254, 254, 281, 281, 345, 345, 355, 355, 363, 363, 412, 412, 420, 420, 422, 422, 434, 434, 441, 441, 448, 448]}, "dispersion_cm-1": {"(ζ, 0, 0)": {"ζ = 0": [0, 0, 0, 96, 98, 125, 134, 143, 156, 173, 180, 195, 196, 278, 278, 295, 295, 316, 335, 338, 342, 345, 357, 365, 398, 404, 411, 412, 418, 424, 427, 437, 438, 442, 443, 482], "ζ = 1/2*": [79, 83, 116, 120, 121, 133, 136, 145, 155, 177, 187, 196, 202, 236, 244, 277, 292, 295, 337, 340, 353, 353, 361, 362, 397, 402, 418, 420, 427, 428, 431, 436, 436, 440, 447, 458], "ζ = 1": [82, 93, 97, 98, 121, 123, 127, 133, 152, 162, 179, 185, 196, 203, 275, 285, 311, 333, 338, 340, 354, 357, 363, 364, 400, 401, 414, 417, 422, 429, 429, 431, 436, 436, 457, 458]}, "(0, ζ, 0)": {"ζ = 0": [0, 0, 0, 96, 98, 125, 134, 143, 156, 174, 180, 195, 196, 277, 279, 295, 295, 316, 334, 340, 343, 343, 357, 365, 398, 407, 408, 411, 418, 422, 430, 437, 437, 438, 444, 483], "ζ = 1/2*": [49, 69, 97, 105, 114, 124, 129, 137, 145, 161, 171, 172, 194, 251, 284, 285, 313, 324, 329, 344, 346, 354, 360, 363, 399, 407, 411, 415, 422, 427, 430, 431, 435, 439, 443, 474], "ζ = 1": [82, 93, 97, 98, 121, 123, 127, 133, 152, 162, 179, 185, 196, 203, 275, 285, 311, 333, 338, 340, 354, 357, 363, 364, 400, 401, 414, 417, 422, 429, 429, 431, 436, 436, 457, 458]}, "(0, 0, ζ)": {"ζ = 0": [0, 0, 0, 96, 98, 125, 134, 143, 156, 173, 180, 195, 196, 277, 278, 295, 295, 316, 335, 338, 342, 343, 362, 365, 398, 404, 408, 412, 418, 422, 427, 437, 438, 442, 443, 483], "ζ = 1/4*": [47, 48, 94, 95, 99, 127, 136, 150, 152, 181, 182, 189, 190, 264, 280, 295, 296, 302, 336, 337, 342, 342, 359, 361, 400, 406, 411, 414, 422, 425, 430, 437, 438, 440, 441, 477], "ζ = 1/2": [80, 80, 80, 80, 123, 123, 153, 153, 177, 177, 188, 188, 208, 208, 282, 282, 302, 302, 336, 336, 341, 341, 358, 358, 402, 402, 414, 414, 422, 422, 437, 437, 439, 439, 459, 459]}}, "density_of_states": {"bin_width_cm-1": 25, "percent_of_modes": [0, 0, 1, 4, 9, 8, 8, 5, 1, 2, 3, 5, 3, 7, 10, 1, 13, 17, 3, 0]}, "mean_frequency_cm-1": 289, "mean_frequency_by_element_cm-1": {"Ga": 177, "Al": 313, "P": 311}, "debye_temperature_of_the_mean_frequency_K": 555, "widest_gap_cm-1": 27, "branch_groups": [{"branches": 24, "range_cm-1": [0, 369], "kinetic_energy_percent": {"P": 51, "Ga": 25, "Al": 24}}, {"branches": 12, "range_cm-1": [396, 484], "kinetic_energy_percent": {"Al": 51, "P": 48}}], "zero_point_energy_meV_per_atom": 53.8, "vibrational_free_energy_meV_per_atom": {"50 K": 54, "100 K": 52, "200 K": 42, "298 K": 23, "600 K": -73, "1000 K": -258}, "vibrational_entropy_J_per_K_mol_atoms": {"50 K": 1.3, "100 K": 5.3, "200 K": 14.4, "298 K": 22.0, "600 K": 37.8, "1000 K": 50.2}, "isochoric_heat_capacity_J_per_K_mol_atoms": {"50 K": 3.2, "100 K": 9.0, "200 K": 17.3, "298 K": 20.8, "600 K": 23.8, "1000 K": 24.5}, "isochoric_specific_heat_at_298_K_J_per_g_K": 0.577, "mean_on_site_force_constant_N_per_m": {"Ga": 166, "Al": 182, "P": 201}, "rms_displacement_along_one_axis_at_298_K_Å": {"Ga": 0.083, "Al": 0.083, "P": 0.078}, "rms_displacement_along_one_axis_at_0_K_Å": {"Ga": 0.042, "Al": 0.051, "P": 0.047}, "rms_displacement_by_axis_at_298_K_Å": {"Ga": {"a": 0.084, "b": 0.083, "c": 0.083}, "Al": {"a": 0.083, "b": 0.082, "c": 0.083}, "P": {"a": 0.078, "b": 0.078, "c": 0.078}}}, "ground_state": {"method": "r²SCAN", "program": "dft", "energy_above_hull_meV_per_atom": 3, "magnetic_order": "none"}, "notes_on_the_results": {"notes": ["For the interpolation, each force constant, apart from the dipoles' part, which is summed by Ewald's method, is shared among its pair's periodic images, with weights that fall as the seventh power of their distance, and the shares are then adjusted to meet Born and Huang's conditions of rotational invariance and zero stress. That leaves the modes at the superlattice's own wavevectors as they were calculated.", "The zone's boundary is listed only where a wave doubles the cell. The softest mode there has 43% of its kinetic energy on Ga, 37% on P and 20% on Al, and moves the atoms mostly along b. Ga moves furthest.", "The dispersion's lines are in the reciprocal axes of the conventional cell, and run from Γ up to the wave that doubles the primitive cell. A point with * is interpolated, which is least sure for the lowest branches, and can make a real mode imaginary, or an imaginary one real. At ζ = 0 the longitudinal modes have their shift for that direction."]}, "run_times": {"this_property": ["r²SCAN single point (12 atoms, 128 k-points): 25 s on 4 vCPUs (AMD EPYC).", "r²SCAN single point, 162 runs: from 9 s (12 atoms, 128 k-points) to 40 s (24 atoms, 64 k-points) on 16 vCPUs, summing to 44 min.", "r²SCAN DFPT permittivity and Born charges with their ground state (12 atoms, 4×4×4 k-mesh, 6×6×6 k-mesh for the density and further k-points of its own for the field's response): 3.5 min on 4 vCPUs (Intel Xeon 6975P-C).", "phonopy, phonon spectrum and thermal properties from given force constants (12 atoms): 9 s on 4 vCPUs (Intel Xeon).", "phonopy, phonon spectrum and thermal properties from given force constants (12 atoms): 13 s on 1 vCPU (Intel Xeon).", "phonopy, phonon density of states from given force constants (12 atoms): 5 s on 1 vCPU (Intel Xeon).", "phonopy, phonon dispersion from given force constants (12 atoms): 1 s on 1 vCPU (Intel Xeon).", "Together these used 12 vCPU-hours."]}}